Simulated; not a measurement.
{"subject": "Diffusion of F as an interstitial along the (103)[010] symmetric tilt boundary of MoSi2 (C11b)", "series": ["Interstitials diffusing along the (103)[010] symmetric tilt boundary of MoSi2 (C11b), in which the moving element changes", "Diffusion of F as an interstitial along grain boundaries of MoSi2 (C11b), in which the boundary changes"], "method": "Plane-wave PAW r²SCAN, at a cutoff of 570 eV, with no spin–orbit coupling, zero-point energy, tunnelling or entropy. The periodic cell has 180 sites and one defect, 10.1 Å from its images. Its size is fixed, as are the atoms at its second boundary, 12.1 Å away. The perfect crystal's cell has 81 sites, and meshes that are about as dense. The perfect crystal's lowest form was also relaxed in r²SCAN in a cell of 432 sites. That changes its lowest energy by -0.17 eV in r²SCAN, -0.16 eV in PBEsol and -0.16 eV in RPBE, and the segregation energies count from there. The perfect crystal's barriers are still the smaller cell's. A learned potential proposed the defect's forms and the hops between them, some of several atoms at once, within about 4.5 Å of the boundary. An optimiser of ours then relaxed on r²SCAN's forces the forms that might be lowest, and the forms and saddles of the lowest routes, aiming at 0.03 eV/Å, on 4 k-points and with a Gaussian smearing of 0.25 eV. Those runs had no spin. For some lesser hop it found only a path that stays under the route's top, and no saddle. Hops in which atoms pass from site to site in a ring round the cell, or that take an antisite about half its width from the rest of the defect, were left out. Each relaxed hop was traced from end to end, in steps that move no atom by more than about 1 Å, so a short one may have no points but its ends and its top. No frequencies were calculated. Each energy is a single point on 24 k-points, with a search for lower electronic states, extrapolated from a smearing of 0.15 eV. There the program solves a few k-points and interpolates to the rest, and the search's trials take a coarser mesh. The other methods are such single points on r²SCAN's deciding structures, on 24 k-points, scaled to their own volume of MoSi2: PBEsol (510 eV, lengths × 0.9978) and RPBE (510 eV, lengths × 1.0101). Lengths, charges and moments are r²SCAN's. A route is a chain of hops that carries F on without end, at least partly along the named direction, and its migration barrier is its highest point over that defect's lowest form. Each migration barrier counts from the lowest state in its own cell, so where the boundary binds the mover it can have a higher one than the crystal and still carry more.", "known_errors": "In random cases without a gap, a second search, twice as hard and on another potential, changed the easiest direction's value by 0.03 eV on average (2% of the mean value), and by over 0.1 eV in 4 of 32, and the other direction's by 0.02 eV on average (1% of the mean value), and by over 0.1 eV in 3 of 32. In tests, mostly of metals' grain boundaries, a new search in a cell of about twice the area changed the easiest direction's value by 0.15 eV on average (8% of the mean value), and by over 0.1 eV in 7 of 12, and the other direction's by 0.13 eV on average (6% of the mean value), and by over 0.1 eV in 3 of 11. One ordered boundary or interface at 0 K isn't a real one, which is more disordered and has many routes. In MoSi2 and WSi2 a defect's energy can converge slowly with the cell's size. So a weak binding's sign may differ at a lower coverage. ", "lab_check": "Too few measurements could be compared to pass or fail our migration barriers in conducting compounds. The mean error of r²SCAN was 1.56 eV for 3 loosely measured activation energies of guests in films of TiN (205% of their size, with all of ours too high). Such measurements disagree widely, and a film may have open gaps between its grains.", "clean_boundary": {"method": "r²SCAN", "crystal": "C11b", "disorientation_deg": 78.4, "energy_J_m2": 0.788, "excess_volume_A": -0.0, "work_of_separation_J_m2": 4.03, "roomiest_hole_radius_A": 1.75, "roomiest_hole_radius_in_the_bulk_A": 1.73, "repeat_in_coincidence_cells": 1, "found_by": "A search of 3,470 trials on interatomic potentials, ranked by the learned PET-MAD, varied the grains' slide, the boundary's number of atoms and its repeat, at the crystal's composition. r²SCAN relaxed the lowest candidates, and this is the lowest of those that ended soundly, or the simplest that ties with it."}, "in_the_perfect_crystal": [{"defect": "F as an interstitial", "searched": {"PET-MAD": {"starts": 26, "forms": 2, "paths": 43}, "r²SCAN": {"forms": 2, "paths": 2}}, "forms": [{"form": "A", "F": {"neighbours_A": {"Si": [1.57]}, "next_atom_beyond_those_A": 1.97, "Voronoi_volume_A3": 10.6, "Bader_charge_e": -0.98}, "over_the_lowest_form_eV": {"r²SCAN": 0.0}}, {"form": "B", "F": {"neighbours_A": {"Si": [1.68]}, "next_atom_beyond_those_A": 2.13, "Voronoi_volume_A3": 10.2, "Bader_charge_e": -0.97}, "over_the_lowest_form_eV": {"r²SCAN": 0.08}}], "main_hops": [{"hop": 1, "between_forms": ["A", "B"], "atoms_that_move_A": [["F", 2.01]], "F_at_the_top": {"neighbours_A": {"Si": [1.67, 1.88], "Mo": [2.1]}, "next_atom_beyond_those_A": 2.51, "Voronoi_volume_A3": 10.1, "Bader_charge_e": -1.04}, "top_over_its_two_ends_eV": {"r²SCAN": [0.47, 0.39]}, "top_over_the_lowest_form_eV": {"r²SCAN": 0.47}}], "lowest_route_in_any_direction": {"hops_in_a_repeat": 2, "repeat_A": 3.2, "highest_hop": 1, "migration_barrier_eV": {"r²SCAN": 0.47, "PBEsol": 0.24, "RPBE": 0.29}}}], "at_the_boundary": [{"defect": "F as an interstitial", "searched": {"PET-MAD": {"starts": 98, "forms": 24, "paths": 863}, "r²SCAN": {"forms": 6, "paths": 6, "further_tops_looked_at": 72}}, "forms": [{"form": "A", "F": {"height_A": 0.72, "neighbours_A": {"Si": [1.63]}, "next_atom_beyond_those_A": 2.05, "Voronoi_volume_A3": 11.0, "Bader_charge_e": -0.98}, "atoms_between_sites": ["F", "Si"], "host_atoms_well_off_their_sites": 1, "over_the_lowest_form_eV": {"r²SCAN": 0.0}}, {"form": "B", "F": {"height_A": 0.78, "neighbours_A": {"Si": [1.63]}, "next_atom_beyond_those_A": 2.22, "Voronoi_volume_A3": 10.2, "Bader_charge_e": -0.98}, "over_the_lowest_form_eV": {"r²SCAN": 0.67}}, {"form": "C", "F": {"height_A": 3.39, "neighbours_A": {"Si": [1.69]}, "next_atom_beyond_those_A": 2.09, "Voronoi_volume_A3": 10.9, "Bader_charge_e": -0.98}, "over_the_lowest_form_eV": {"r²SCAN": 0.79}}, {"form": "D", "F": {"height_A": 1.74, "neighbours_A": {"Si": [1.67]}, "next_atom_beyond_those_A": 2.14, "Voronoi_volume_A3": 10.2, "Bader_charge_e": -0.98}, "over_the_lowest_form_eV": {"r²SCAN": 1.08}}, {"form": "E", "F": {"height_A": 1.55, "neighbours_A": {"Si": [1.7]}, "next_atom_beyond_those_A": 2.09, "Voronoi_volume_A3": 10.4, "Bader_charge_e": -0.96}, "over_the_lowest_form_eV": {"r²SCAN": 1.33}}, {"form": "F", "F": {"height_A": 1.57, "neighbours_A": {"Si": [1.62]}, "next_atom_beyond_those_A": 1.99, "Voronoi_volume_A3": 10.5, "Bader_charge_e": -0.98}, "over_the_lowest_form_eV": {"r²SCAN": 1.5}}], "main_hops": [{"hop": 1, "between_forms": ["B", "A"], "atoms_that_move_A": [["F", 1.89]], "F_at_the_top": {"height_A": 0.51, "neighbours_A": {"Si": [1.67, 1.9]}, "next_atom_beyond_those_A": 2.13, "Voronoi_volume_A3": 10.0, "Bader_charge_e": -1.04}, "top_over_its_two_ends_eV": {"r²SCAN": [0.21, 0.88]}, "top_over_the_lowest_form_eV": {"r²SCAN": 0.88}}, {"hop": 2, "between_forms": ["A", "B"], "atoms_that_move_A": [["F", 1.85]], "F_at_the_top": {"height_A": 0.51, "neighbours_A": {"Si": [1.67, 1.9]}, "next_atom_beyond_those_A": 2.13, "Voronoi_volume_A3": 10.0, "Bader_charge_e": -1.04}, "top_over_its_two_ends_eV": {"r²SCAN": [0.89, 0.22]}, "top_over_the_lowest_form_eV": {"r²SCAN": 0.89}}, {"hop": 3, "between_forms": ["C", "D"], "atoms_that_move_A": [["F", 2.76]], "F_at_the_top": {"height_A": 2.57, "neighbours_A": {"Si": [1.86, 2.02], "Mo": [2.08, 2.08]}, "next_atom_beyond_those_A": 2.64, "Voronoi_volume_A3": 10.5, "Bader_charge_e": -0.97}, "top_over_its_two_ends_eV": {"r²SCAN": [0.87, 0.58]}, "top_over_the_lowest_form_eV": {"r²SCAN": 1.66}}, {"hop": 4, "between_forms": ["E", "C"], "atoms_that_move_A": [["F", 2.23], ["Mo", 0.89]], "F_at_the_top": {"height_A": 2.45, "neighbours_A": {"Si": [1.67, 1.96], "Mo": [2.1]}, "next_atom_beyond_those_A": 2.51, "Voronoi_volume_A3": 10.3, "Bader_charge_e": -1.03}, "top_over_its_two_ends_eV": {"r²SCAN": [0.38, 0.92]}, "top_over_the_lowest_form_eV": {"r²SCAN": 1.71}}, {"hop": 5, "between_forms": ["A", "F"], "atoms_that_move_A": [["F", 2.55]], "F_at_the_top": {"height_A": 1.19, "neighbours_A": {"Si": [1.6]}, "next_atom_beyond_those_A": 2.01, "Voronoi_volume_A3": 10.7, "Bader_charge_e": -0.98}, "top_over_its_two_ends_eV": {"r²SCAN": [1.78, 0.28]}, "top_over_the_lowest_form_eV": {"r²SCAN": 1.78}}, {"hop": 6, "between_forms": ["F", "E"], "atoms_that_move_A": [["F", 1.67]], "F_at_the_top": {"height_A": 1.75, "neighbours_A": {"Si": [1.68, 1.95], "Mo": [2.1]}, "next_atom_beyond_those_A": 2.5, "Voronoi_volume_A3": 10.3, "Bader_charge_e": -1.03}, "top_over_its_two_ends_eV": {"r²SCAN": [0.33, 0.5]}, "top_over_the_lowest_form_eV": {"r²SCAN": 1.83}}], "lowest_route_along_[010]": {"hops_in_a_repeat": 2, "repeat_A": {"[010]": 3.2, "[-301]": 0.0}, "highest_hop": 2, "migration_barrier_eV": {"r²SCAN": 0.89, "PBEsol": 0.66, "RPBE": 0.74}}, "lowest_route_along_[-301]": {"hops_in_a_repeat": 6, "repeat_A": {"[010]": 1.6, "[-301]": 6.19}, "highest_hop": 6, "migration_barrier_eV": {"r²SCAN": 1.83, "PBEsol": 1.66, "RPBE": 1.58}}}], "result": {"in the perfect crystal": {"migration_barrier_eV": {"r²SCAN": 0.47, "PBEsol": 0.24, "RPBE": 0.29}}, "along [010]": {"migration_barrier_eV": {"r²SCAN": 0.89, "PBEsol": 0.66, "RPBE": 0.74}}, "along [-301]": {"migration_barrier_eV": {"r²SCAN": 1.83, "PBEsol": 1.66, "RPBE": 1.58}}, "segregation_energy_eV_negative_if_bound": {"r²SCAN": -1.45, "PBEsol": -1.47, "RPBE": -1.4}, "easiest_top_over_the_lowest_state_in_the_perfect_crystal_eV": {"r²SCAN": -0.56, "PBEsol": -0.8, "RPBE": -0.67}, "easiest_direction_less_the_perfect_crystal_eV": {"r²SCAN": 0.42, "PBEsol": 0.42, "RPBE": 0.44}, "agreement": "The methods agree on the sign. In r²SCAN, PBEsol and RPBE the migration barrier is higher along the boundary. They span 0.02 eV, or 5% of the largest.", "with_the_segregation_energy_counted": {"about": "That difference plus the segregation energy is the change in the activation energy of the flux that this defect carries, while it's dilute and in equilibrium with the perfect crystal. A strongly bound one soon fills its sites, and then gains less. Another defect may carry more.", "easiest_direction_less_the_perfect_crystal_eV": {"r²SCAN": -1.03, "PBEsol": -1.04, "RPBE": -0.96}, "agreement": "The methods agree on the sign. In r²SCAN, PBEsol and RPBE that flux has a lower activation energy along the boundary. They span 0.08 eV, or 8% of the largest."}, "log10_rates": {"about": "The common logarithm of (kT/h) exp(−E/kT), per second, with that migration barrier as E. The prefactor is assumed, and entropies and correlation are left out, so it may be off by a few powers of ten. It's for a defect that is already there.", "at_100_C": {"easiest direction": {"r²SCAN": 0.9, "PBEsol": 4.0, "RPBE": 2.9, "spread": 3.1}, "perfect crystal": {"r²SCAN": 6.5, "PBEsol": 9.6, "RPBE": 9.0, "spread": 3.1}}, "at_400_C": {"easiest direction": {"r²SCAN": 6.5, "PBEsol": 8.2, "RPBE": 7.6, "spread": 1.7}, "perfect crystal": {"r²SCAN": 9.6, "PBEsol": 11.4, "RPBE": 11.0, "spread": 1.8}}}}, "structures": {"of": "F as an interstitial, at the boundary, relaxed in r²SCAN", "cell_A": [[8.0044, 6.1925, 0.0], [-8.0044, 6.1925, 0.0], [0.0, 0.0, 24.2458]], "boundary_at_z_A": 12.12, "symbols": "Si Si Mo Si Si Mo Si Si Mo Si Si Mo Si Si Mo Si Si Mo Si Mo Si Si Mo Si Si Mo Si Mo Si Si Si Si Mo Si Si Mo Si Mo Si Si Mo Si Si Mo Si Mo Si Si Si Si Mo Si Mo Si Si Mo Si Si Mo Si Mo Si Si Si Si Mo Si Si Mo Si Mo Si Si Mo Si Si Mo Si Mo Si Si Si Si Mo Si Mo Si Si Mo Si Si Mo Si Mo Si Si Si Si Mo Si Si Mo Si Mo Si Si Mo Si Si Mo Si Mo Si Si Si Si Mo Si Mo Si Si Mo Si Si Mo Si Mo Si Si Si Si Mo Si Si Mo Si Mo Si Si Mo Si Si Mo Si Mo Si Si Si Si Mo Si Mo Si Si Mo Si Si Mo Si Mo Si Si Si Si Mo Si Si Mo Si Mo Si Si Mo Si Si Mo Si Mo Si Si F", "lowest_form_A": [[-2.4, 6.36, 0.0], [-4.0, 8.53, 0.0], [-2.4, 10.54, 0.0], [0.8, 6.36, 0.0], [-0.8, 8.53, 0.0], [0.8, 10.54, 0.0], [2.4, 0.17, 0.0], [0.8, 2.33, 0.0], [2.4, 4.34, 0.0], [4.0, 6.36, 0.0], [2.4, 8.53, 0.0], [4.0, 10.54, 0.0], [7.2, 6.36, 0.0], [5.6, 8.53, 0.0], [7.2, 10.54, 0.0], [-0.79, 10.1, 2.01], [-2.38, 12.19, 2.01], [-2.37, 8.05, 2.02], [-3.99, 7.62, 4.01], [-0.79, 11.76, 4.02], [-2.38, 9.71, 4.04], [-2.39, 11.33, 6.02], [-3.98, 9.28, 6.03], [-2.4, 7.23, 6.04], [-2.4, 8.85, 8.04], [-3.98, 6.78, 8.06], [-0.79, 10.94, 8.07], [-2.43, 10.53, 10.11], [-2.4, 6.38, 10.1], [-4.01, 8.44, 10.07], [-2.44, 12.22, 12.12], [-0.81, 10.1, 12.14], [-2.39, 8.04, 12.13], [-4.02, 8.47, 14.16], [-2.42, 6.4, 14.16], [-2.4, 10.53, 14.18], [-0.8, 10.96, 16.18], [-4.01, 6.82, 16.18], [-2.41, 8.88, 16.2], [-2.43, 7.25, 18.2], [-0.81, 9.3, 18.2], [-2.41, 11.36, 18.23], [-2.42, 9.73, 20.21], [-0.81, 11.78, 20.22], [-4.02, 7.64, 20.23], [-2.43, 8.06, 22.23], [-2.42, 12.2, 22.24], [-0.81, 10.12, 22.23], [2.41, 10.1, 2.02], [0.82, 12.18, 2.01], [0.83, 8.05, 2.02], [-0.79, 7.62, 4.02], [2.42, 11.76, 4.03], [0.81, 9.71, 4.04], [0.81, 11.33, 6.03], [-0.79, 9.28, 6.05], [0.81, 7.23, 6.06], [0.82, 8.86, 8.06], [-0.81, 6.81, 8.05], [2.41, 10.94, 8.08], [0.8, 10.52, 10.09], [0.7, 6.49, 9.99], [-0.83, 8.5, 10.09], [0.8, 12.21, 12.12], [2.4, 10.1, 12.12], [0.75, 8.13, 12.14], [-0.82, 8.5, 14.16], [0.63, 6.4, 14.25], [0.78, 10.55, 14.17], [2.39, 10.97, 16.18], [-0.82, 6.82, 16.2], [0.78, 8.88, 16.21], [0.79, 7.25, 18.19], [2.39, 9.3, 18.2], [0.79, 11.36, 18.22], [0.79, 9.72, 20.21], [2.39, 11.78, 20.22], [-0.81, 7.64, 20.23], [0.77, 8.06, 22.23], [0.79, 12.2, 22.24], [2.39, 10.12, 22.23], [4.02, 3.91, 2.01], [2.42, 5.99, 2.01], [2.43, 1.86, 2.01], [0.82, 1.43, 4.01], [4.02, 5.58, 4.03], [2.42, 3.51, 4.04], [2.41, 5.14, 6.02], [0.8, 3.09, 6.03], [2.41, 1.02, 6.06], [2.41, 2.63, 8.01], [0.8, 0.59, 8.06], [4.0, 4.73, 8.06], [2.41, 4.18, 9.93], [2.41, 0.18, 10.09], [0.83, 2.25, 10.07], [2.4, 6.46, 12.79], [4.08, 3.79, 12.15], [2.4, 1.84, 12.11], [0.8, 2.28, 14.16], [2.39, 0.2, 14.15], [2.39, 4.35, 14.18], [3.99, 4.76, 16.19], [0.79, 0.63, 16.18], [2.39, 2.68, 16.2], [2.39, 1.06, 18.19], [3.99, 3.11, 18.2], [2.39, 5.17, 18.22], [2.39, 3.53, 20.21], [3.99, 5.59, 20.22], [0.79, 1.45, 20.23], [2.37, 1.87, 22.23], [2.39, 6.0, 22.24], [3.99, 3.92, 22.23], [5.62, 10.1, 2.01], [4.02, 12.18, 2.01], [4.03, 8.05, 2.02], [2.41, 7.62, 4.02], [5.62, 11.76, 4.03], [4.02, 9.71, 4.04], [4.02, 11.33, 6.03], [2.41, 9.27, 6.06], [4.02, 7.23, 6.06], [4.01, 8.86, 8.06], [2.41, 6.79, 8.08], [5.62, 10.94, 8.07], [4.03, 10.52, 10.09], [4.12, 6.49, 9.99], [2.41, 8.44, 10.13], [4.0, 12.21, 12.12], [5.62, 10.1, 12.14], [4.05, 8.13, 12.14], [2.39, 8.58, 14.22], [4.16, 6.4, 14.25], [3.99, 10.55, 14.17], [5.59, 10.96, 16.18], [2.39, 6.82, 16.18], [4.0, 8.88, 16.21], [3.99, 7.25, 18.19], [5.59, 9.3, 18.2], [3.99, 11.36, 18.22], [3.99, 9.72, 20.21], [5.59, 11.78, 20.22], [2.39, 7.64, 20.23], [3.98, 8.06, 22.23], [3.99, 12.2, 22.24], [5.59, 10.12, 22.23], [8.82, 10.11, 2.01], [7.22, 12.19, 2.01], [7.23, 8.05, 2.01], [5.62, 7.62, 4.02], [8.82, 11.77, 4.03], [7.22, 9.71, 4.04], [7.22, 11.33, 6.02], [5.62, 9.28, 6.05], [7.23, 7.23, 6.04], [7.22, 8.85, 8.04], [5.63, 6.81, 8.05], [8.83, 10.92, 8.06], [7.26, 10.53, 10.11], [7.22, 6.38, 10.1], [5.65, 8.5, 10.09], [7.25, 12.22, 12.12], [8.73, 9.99, 12.15], [7.2, 8.04, 12.13], [5.61, 8.5, 14.16], [7.21, 6.4, 14.16], [7.18, 10.53, 14.18], [8.8, 10.95, 16.19], [5.61, 6.82, 16.2], [7.2, 8.88, 16.2], [7.21, 7.25, 18.2], [8.8, 9.3, 18.2], [7.19, 11.36, 18.23], [7.19, 9.73, 20.21], [8.79, 11.78, 20.22], [5.59, 7.64, 20.23], [7.18, 8.06, 22.23], [7.19, 12.2, 22.24], [8.79, 10.12, 22.23], [2.42, 5.6, 11.4]], "top_of_the_easiest_route_A": [[-2.4, 6.36, 0.0], [-4.0, 8.53, 0.0], [-2.4, 10.54, 0.0], [0.8, 6.36, 0.0], [-0.8, 8.53, 0.0], [0.8, 10.54, 0.0], [2.4, 0.17, 0.0], [0.8, 2.33, 0.0], [2.4, 4.34, 0.0], [4.0, 6.36, 0.0], [2.4, 8.53, 0.0], [4.0, 10.54, 0.0], [7.2, 6.36, 0.0], [5.6, 8.53, 0.0], [7.2, 10.54, 0.0], [-0.78, 10.11, 2.02], [-2.38, 12.19, 2.01], [-2.37, 8.06, 2.01], [-3.98, 7.64, 4.02], [-0.78, 11.78, 4.02], [-2.38, 9.72, 4.04], [-2.38, 11.34, 6.03], [-3.98, 9.29, 6.04], [-2.37, 7.24, 6.06], [-2.37, 8.88, 8.05], [-3.98, 6.83, 8.07], [-0.76, 10.94, 8.07], [-2.27, 10.55, 10.02], [-2.38, 6.4, 10.08], [-3.98, 8.53, 10.1], [-2.34, 12.25, 12.11], [-0.81, 10.08, 12.11], [-2.38, 8.02, 12.13], [-4.05, 8.4, 14.27], [-2.42, 6.38, 14.15], [-2.42, 10.52, 14.21], [-0.81, 10.96, 16.19], [-4.03, 6.8, 16.19], [-2.41, 8.87, 16.22], [-2.43, 7.24, 18.2], [-0.82, 9.29, 18.21], [-2.42, 11.35, 18.22], [-2.42, 9.72, 20.21], [-0.82, 11.77, 20.22], [-4.02, 7.63, 20.23], [-2.43, 8.06, 22.23], [-2.42, 12.19, 22.24], [-0.82, 10.11, 22.23], [2.42, 10.11, 2.02], [0.82, 12.19, 2.01], [0.83, 8.06, 2.01], [-0.78, 7.63, 4.02], [2.42, 11.78, 4.03], [0.82, 9.72, 4.04], [0.82, 11.35, 6.03], [-0.77, 9.3, 6.04], [0.82, 7.24, 6.06], [0.83, 8.87, 8.06], [-0.77, 6.81, 8.06], [2.42, 10.96, 8.08], [0.86, 10.54, 10.09], [0.84, 6.38, 10.12], [-0.77, 8.48, 10.09], [0.8, 12.21, 12.12], [2.4, 10.07, 12.12], [0.77, 8.09, 12.14], [-0.82, 8.48, 14.16], [0.71, 6.41, 14.24], [0.76, 10.53, 14.16], [2.38, 10.95, 16.17], [-0.83, 6.81, 16.19], [0.78, 8.87, 16.2], [0.78, 7.24, 18.19], [2.38, 9.29, 18.2], [0.78, 11.35, 18.22], [0.78, 9.72, 20.21], [2.38, 11.77, 20.22], [-0.82, 7.63, 20.23], [0.77, 8.06, 22.23], [0.78, 12.19, 22.24], [2.39, 10.11, 22.23], [4.02, 3.92, 2.02], [2.42, 6.0, 2.01], [2.43, 1.86, 2.01], [0.82, 1.44, 4.01], [4.02, 5.58, 4.03], [2.42, 3.52, 4.04], [2.42, 5.16, 6.03], [0.81, 3.1, 6.02], [2.42, 1.05, 6.06], [2.4, 2.68, 8.03], [0.82, 0.62, 8.06], [4.04, 4.75, 8.1], [2.31, 4.27, 9.96], [2.43, 0.22, 10.09], [0.8, 2.28, 10.07], [2.26, 6.19, 12.38], [4.1, 3.63, 12.43], [2.4, 1.85, 12.13], [0.78, 2.28, 14.15], [2.37, 0.18, 14.15], [2.35, 4.34, 14.24], [3.98, 4.75, 16.19], [0.78, 0.62, 16.18], [2.36, 2.68, 16.22], [2.38, 1.04, 18.19], [3.98, 3.1, 18.21], [2.38, 5.16, 18.22], [2.38, 3.52, 20.21], [3.98, 5.58, 20.22], [0.78, 1.44, 20.23], [2.37, 1.86, 22.23], [2.38, 6.0, 22.24], [3.99, 3.92, 22.23], [5.62, 10.11, 2.02], [4.02, 12.19, 2.01], [4.03, 8.06, 2.01], [2.42, 7.63, 4.02], [5.62, 11.78, 4.02], [4.02, 9.72, 4.04], [4.02, 11.36, 6.04], [2.42, 9.3, 6.04], [4.03, 7.24, 6.06], [4.03, 8.88, 8.04], [2.43, 6.82, 8.07], [5.62, 10.96, 8.07], [4.04, 10.54, 10.08], [4.14, 6.52, 9.97], [2.41, 8.48, 10.09], [4.0, 12.21, 12.11], [5.6, 10.07, 12.12], [4.0, 8.06, 12.11], [2.38, 8.49, 14.16], [4.0, 6.38, 14.16], [3.96, 10.53, 14.15], [5.58, 10.95, 16.17], [2.38, 6.82, 16.19], [3.98, 8.86, 16.19], [3.98, 7.24, 18.19], [5.58, 9.29, 18.2], [3.98, 11.34, 18.22], [3.98, 9.72, 20.2], [5.58, 11.77, 20.22], [2.38, 7.63, 20.23], [3.97, 8.05, 22.23], [3.98, 12.19, 22.24], [5.59, 10.11, 22.23], [8.82, 10.11, 2.02], [7.22, 12.19, 2.01], [7.23, 8.06, 2.01], [5.62, 7.63, 4.02], [8.83, 11.78, 4.02], [7.22, 9.72, 4.04], [7.22, 11.35, 6.03], [5.62, 9.3, 6.04], [7.24, 7.24, 6.04], [7.22, 8.87, 8.04], [5.64, 6.83, 8.04], [8.81, 10.95, 8.05], [7.21, 10.54, 10.08], [7.25, 6.41, 10.07], [5.65, 8.52, 10.08], [7.21, 12.19, 12.12], [8.81, 10.1, 12.1], [7.22, 8.06, 12.12], [5.58, 8.48, 14.14], [7.19, 6.4, 14.16], [7.18, 10.53, 14.16], [8.77, 10.94, 16.19], [5.58, 6.81, 16.17], [7.18, 8.86, 16.19], [7.18, 7.24, 18.19], [8.78, 9.29, 18.21], [7.18, 11.35, 18.22], [7.18, 9.72, 20.21], [8.78, 11.77, 20.22], [5.58, 7.63, 20.23], [7.17, 8.06, 22.23], [7.19, 12.19, 22.24], [8.79, 10.11, 22.23], [3.47, 4.94, 11.61]]}, "notes_on_the_results": {"doubts": ["For F as an interstitial, at the boundary: its lowest form also has Si of the clean cell over 0.7 Å from any site, as when the guest pushes an atom aside or takes its place."]}, "run_times": ["search for forms and paths on the learned potential PET-MAD (181 atoms): 7,453 s on 16 vCPUs (AMD EPYC).", "r²SCAN relaxations of forms, paths and saddles in the DFT code, 14 runs (181 atoms): 14 to 376 s each on one H100.", "force constants on the learned potential PET-MAD, from which DFT's optimiser starts, 7 runs (181 atoms): 53 to 171 s each on 8 vCPUs (AMD EPYC, Intel Xeon).", "search for forms and paths on the learned potential PET-MAD, 16 runs (82 to 181 atoms): 2 to 3,166 s each on 8 vCPUs (AMD EPYC, Intel Xeon).", "r²SCAN single point, with a search for lower electronic states, in the DFT code, 15 runs (180 to 433 atoms): 35 to 85 s each on one H100.", "PBEsol stresses of the perfect crystal, for its lattice, in the DFT code (3 atoms): 20 s on 16 vCPUs (AMD EPYC).", "PBEsol single point, with a search for lower electronic states, in the DFT code, 7 runs (181 to 433 atoms): 23 to 42 s each on one H100.", "RPBE stresses of the perfect crystal, for its lattice, in the DFT code (3 atoms): 19 s on 16 vCPUs (AMD EPYC).", "RPBE single point, with a search for lower electronic states, in the DFT code, 7 runs (181 to 433 atoms): 23 to 42 s each on one H100.", "PBEsol single point, with a search for lower electronic states, in the DFT code (180 atoms): 575 s on 16 vCPUs (AMD EPYC 9755).", "RPBE single point, with a search for lower electronic states, in the DFT code (180 atoms): 434 s on 16 vCPUs (Intel Xeon 6975P-C).", "r²SCAN relaxations of forms, paths and saddles in the DFT code, 4 runs (82 atoms): 251 to 502 s each on 8 vCPUs (AMD EPYC 9755, Intel Xeon).", "r²SCAN single point, with a search for lower electronic states, in the DFT code, 5 runs (81 to 82 atoms): 350 to 1,269 s each on 8 vCPUs (AMD EPYC, AMD EPYC 9755, Intel Xeon, Intel Xeon 6975P-C).", "PBEsol single point, with a search for lower electronic states, in the DFT code, 4 runs (81 to 82 atoms): 134 to 253 s each on 8 vCPUs (AMD EPYC, AMD EPYC 9755).", "RPBE single point, with a search for lower electronic states, in the DFT code, 4 runs (81 to 82 atoms): 151 to 227 s each on 8 vCPUs (AMD EPYC, AMD EPYC 9755).", "r²SCAN relaxation (82 atoms): 84 s on 8 vCPUs (AMD EPYC).", "rev-vdW-DF2 stresses of the perfect crystal, for its lattice, in the DFT code (3 atoms): 36 s on 16 vCPUs (Intel Xeon).", "rev-vdW-DF2 single point, with a search for lower electronic states, in the DFT code, 2 runs (81 to 82 atoms): 183 to 249 s each on 8 vCPUs (AMD EPYC, Intel Xeon).", "r²SCAN relaxation (433 atoms): 38 s on one H100.", "rev-vdW-DF2 single point, with a search for lower electronic states, in the DFT code, 2 runs (432 to 433 atoms): 29 to 45 s each on one H100."]}